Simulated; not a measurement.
{"formula": "CaCm2H8", "space_group": "Immm", "property": "band gap", "method": {"name": "HSE06, without phonons or spin–orbit coupling, but for the values that name the coupling", "program": "dft", "known_error": "We have no test on such magnets, and in our tests on four magnetic dioxides of actinides HSE06 missed the measured gap by 0.3 eV on average."}, "notes": ["Whether the gap is direct is judged in the zone of the magnetic cell, which is twice as large as the crystal's primitive cell and folds its bands.", "That is with the moments along c, and is only an estimate, since a magnet's band edges may be other states in the two methods.", "The remaining notes are on the crystal's structure and ground state.", "Nearly all the compounds of Cm from which the hull is built are copies of like elements' compounds, so a missing competing phase is likelier than usual.", "r²SCAN can choose the wrong magnetic order, or give one to a crystal that really has none."], "values": {"band_gap_eV": 0.97, "gap_type": "indirect", "least_direct_gap_eV": 1.71, "band_gap_with_spin_orbit_eV": 0.88}, "structure": {"cell": {"a": 3.798, "b": 5.228, "c": 11.352}, "sites": [["Ca", "2a", 0, 0, 0], ["Cm", "4i", 0, 0, 0.323], ["H", "4h", 0, 0.2221, 0.5], ["H", "4j", 0.5, 0, 0.1826], ["H", "8l", 0, 0.2697, 0.154]], "relaxed_in": "r²SCAN", "starting_structure": "a guess, made by putting other elements into another crystal's structure, with its cell estimated from like compounds, by learned potentials and a fit to DFT's volumes"}, "ground_state": {"method": "r²SCAN", "program": "dft", "energy_above_hull_meV_per_atom": 7, "band_gap_eV": 0.56, "band_gap_with_spin_orbit_eV": 0.46, "magnetic_order": "antiferromagnetic"}, "notes_on_the_results": {"notes": ["The gap with spin–orbit coupling is HSE06's, less the 0.09 eV that the coupling takes from the gap in r²SCAN on this structure."]}, "run_times": {"this_property": ["HSE06 single point with band energies, 2 runs (22 atoms, 32 k-points, bands at 5 k-points, spin-polarised): 3.0 to 6.8 min each on 16 vCPUs (Intel Xeon).", "PBEsol+U single point, 2 runs (22 atoms, 18 k-points, spin-polarised): 8 to 10 s each on 4 vCPUs (Intel Xeon).", "PBEsol+U search for the lowest filling of the orbitals (22 atoms, 18 k-points, spin-polarised, light settings): 8 s on 4 vCPUs (Intel Xeon).", "Together these used 2.6 vCPU-hours."]}}